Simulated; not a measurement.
{"film": "amorphous In–Ga–Zn oxide (In:Ga:Zn = 2:1:2)", "defect": "one H in an oxygen vacancy", "method": "Plane-wave PAW DFT in VASP 6.6.1, with the potentials In_d, Ga_d_GW, Zn, O and H, at 450 eV, in a periodic amorphous cell of about 72 metal atoms, made self-consistent at the one k-point (¼, ¼, ¼). Each run begins with a rough one in PBEsol, which in a charged cell gives a BRMIX warning, as it starts from neutral atoms. Every run is a single point at a structure that r²SCAN relaxed in our DFT code, in a cell that a learned potential had quenched. A defect's structure is a minimum from a search about one site. It needn't be the lowest there, nor its charge the stable one. The cell has one defect for about 100 O, and a uniform background cancels any charge. Its O are matched to the perfect film's by the least movement, which also names any vacant site, and a distance from the defect is from the nearest of that site and its H. r²SCAN and LAK are meta-GGAs, and HSE06 is a screened hybrid. A shift is a core electron's binding energy, as XPS sees it, less its element's mean in the perfect cell. An initial-state shift has no hole, and is that of the depth of r²SCAN's 1s level, for the metals too. A shift with the hole comes from the cost in total energy of taking an electron from one atom's O 1s, In 3d, Ga 2p or Zn 2p shell and out of the cell, while the valence electrons relax, without spin, and the atoms and the other core electrons are held. That cost less the 1s level's depth is set against its mean over eight O, or two atoms of that metal, drawn at random from the perfect cell, and the difference is added to the initial-state shift. A defect's cell is aligned with the perfect one on the levels of the half of the atoms that lie furthest from the defect. The atoms described are any hydroxyl's O, the nearest metal to any H on metal and, where electrons are trapped, the nearby metal or pair of metals whose spheres gain most s electrons in r²SCAN. Beside an H, those must also match the metals that hold the electrons in our DFT code. If that leaves no O or no metal, the most changed one is added, which is that within 4 Å whose 1s level the defect moves most, up or down. In, Ga and Zn count as bonded to O within 2.65, 2.35 and 2.5 Å, and to H within 2.45, 2.2 and 2.25, and H to O within 1.3.", "film's_making": "The film is modelled by 7 cubic, periodic and stoichiometric cells of 161 atoms, with no surface and no hydrogen of their own. A learned potential cooled each from a melt, at 10 K/ps from 1,900 to 700 K, at no pressure. 1 more of this film's cells was dropped for beginning to crystallise. r²SCAN relaxed the cells to zero pressure, though a cube keeps a shear stress of about 1 GPa, and aged them: it put a vacancy (neutral, and +2) or a proton at each O, or a hydride beside each metal atom, relaxed, undid that and relaxed again, and kept any form that was over 0.04 eV lower with no O–O or metal–metal bond. A wider search can still find lower ones. A sputtered or ALD film isn't made so, and its structure may differ.", "known_errors": "An initial-state shift can have the wrong sign beside a defect: in our first 450 or so defects, r²SCAN's hole added 0.4 to 1.0 eV at a hydroxyl, and took 0.3 to 1.0 eV from a metal with trapped electrons, 0.2 ± 0.1 from a hydride's metal and 0.1 ± 0.2 from an O beside a vacancy. Beside a charged defect that was alone, with no free carriers, the shifts would be roughly 0.2 eV higher for each positive charge and lower for each negative one, which can be 100% of them, and that isn't added. The few drawn atoms leave the zero of the shifts with a hole unsure by about 0.04 eV, or 8% of a shift of 0.5 eV. In five defects' cells, a cutoff of 600 eV or four k-points moved r²SCAN's shifts by at most 0.01 eV, or 2% of their mean size. Between gases, such shifts were within about 5% of those of PySCF with all electrons, though each metal had only two or three gases. No larger cell was tried, and no second code has repeated a film.", "lab_check": "Against hydroxyls' measured O 1s shifts in eight crystalline hydroxides and oxyhydroxides, r²SCAN's were 14% (0.16 eV) off on average, mostly too small, which passes our bar of 25%. LAK's and HSE06's were 12% off. In amorphous InGaZnO₄, ZnGa₂O₄ and ZnAl₂O₄, seven separations of O 1s from a metal's line, less the same in that metal's own oxide, were 92% (0.23 eV) off in r²SCAN, which misses that bar, though the sources themselves scatter by 0.1 to 0.3 eV. The shifts of metal–metal bonds in GaSe and InSe had the right sign and were 33% too small, but are too few for a test. No shift at a vacancy or a hydride was checked.", "series": "XPS shifts: single H atoms in oxygen vacancies in amorphous In–Ga–Zn oxide (In:Ga:Zn = 2:1:2)", "cell": {"name": "cell 4, site 146", "atoms_with_no_defect": "In28 Ga14 Zn28 O91", "side_Å": 12.72, "film's_density_g/cm³": 6.03}, "charge": "+1", "hydrogen_is": "H on metal", "metals_about_the_vacant_site_in_the_perfect_film": "InGaZn", "atoms_within_4_Å_of_the_defect_or_described_below,_by_their_numbers_in_this_cell,_xyz_in_Å": "the vacant site: -0.44 -0.10 -0.01; H 160: 0.00 0.00 0.00; Ga 40: -0.61 1.39 -0.66; Zn 62: 0.85 -0.15 1.49; O 157: -2.42 0.97 -0.77; In 2: -2.61 -1.08 -0.27; O 139: 0.81 -2.03 1.70; O 118: 0.20 1.73 -2.24; O 95: -0.50 2.75 0.56; O 80: 2.63 0.80 1.16; O 99: -1.60 -2.85 0.00; O 84: 0.42 0.99 2.98; O 121: 1.92 -2.33 -1.13; Zn 66: -1.03 -2.87 1.99; Zn 45: 1.43 0.50 -3.16; O 135: -2.70 1.38 2.26; O 122: -3.00 -1.27 -2.24; Ga 28: 3.16 1.67 -0.41; Ga 34: 1.82 -3.08 0.51; O 83: 3.03 0.57 -1.89; Zn 51: -3.49 1.97 0.64; In 27: -1.02 2.54 2.64; O 88: -2.07 -1.82 3.17; Zn 65: -0.41 -3.89 -1.23", "atoms": [{"line": "O 1s of atom 83", "is": "the most changed O within 4 Å", "neighbours_(and_how_many_O_each_metal_has)": "Ga at 1.85 Å (4 O), Zn at 1.93 Å (4 O), Zn at 2.05 Å (4 O), Zn at 2.12 Å (4 O)", "from_the_defect_Å": 3.62, "in_the_perfect_film": "Ga at 1.80 Å (4 O), Zn at 1.89 Å (4 O), Zn at 1.94 Å (4 O)", "moved_from_there_Å": 0.26, "initial-state_shift_in_r²SCAN_eV": 0.7, "of_which_the_change_from_the_perfect_film_eV": 0.84, "shift_with_the_hole_eV": {"r²SCAN": 0.88, "LAK": 0.87, "HSE06": 0.9}}, {"line": "Ga 2p of atom 40", "is": "the nearest metal to an H on metal", "neighbours": "O at 1.81, 1.83 and 1.86 Å; H at 1.66 Å; nearest metal Zn at 3.02 Å", "from_the_defect_Å": 1.63, "in_the_perfect_film": "O at 1.82, 1.82, 1.85 and 1.88 Å; nearest metal In at 2.99 Å", "moved_from_there_Å": 0.2, "initial-state_shift_in_r²SCAN_eV": 0.6, "of_which_the_change_from_the_perfect_film_eV": 0.69, "shift_with_the_hole_eV": {"r²SCAN": 0.42, "LAK": 0.4, "HSE06": 0.47}}], "other_atoms_within_4_Å": {"columns": "the atom (and its neighbours), its distance from the defect in Å, its initial-state shift in r²SCAN, and the change in that from the perfect film, in eV", "rows": ["Zn 62 (3 O and 1 H, was 4 O) 1.72 0.94 0.98", "O 157 (In2GaZn) 2.38 0.65 0.51", "In 2 (4 O, was 5 O) 2.40 0.29 0.55", "O 139 (InGaZn2) 2.77 0.44 0.23", "O 118 (InGaZn, was InGaZn2) 2.83 0.26 0.11", "O 95 (InGaZn2) 2.85 0.49 0.14", "O 80 (InGaZn2) 2.98 0.96 0.12", "O 99 (In2Zn2) 2.99 0.57 0.42", "O 84 (In2Zn2) 3.17 0.37 0.06", "O 121 (Ga2Zn) 3.22 -0.04 0.28", "Zn 66 (5 O) 3.47 -0.05 -0.02", "Zn 45 (4 O) 3.51 0.42 0.38", "O 135 (InZn2) 3.52 -0.54 -0.16", "O 122 (In3) 3.59 -0.48 0.22", "Ga 28 (4 O) 3.60 0.33 0.27", "Ga 34 (4 O) 3.61 -0.07 0.16", "Zn 51 (4 O) 3.74 -0.13 0.04", "In 27 (6 O) 3.78 -0.15 -0.07", "O 88 (InZn2) 3.97 -0.47 -0.04", "Zn 65 (4 O) 3.98 0.14 0.13"]}, "initial-state_shifts_in_r²SCAN_of_the_cell's_90_O": {"mean_change_from_the_perfect_film_of_the_12_within_4_Å_eV": 0.23, "greatest_eV": {"here": 0.96, "at_the_same_sites_in_the_perfect_film": 0.84}, "number_over_+0.8_eV": {"here": 1, "at_the_same_sites_in_the_perfect_film": 3}}, "rough_addition_to_the_shifts_beside_the_defect_if_it_were_alone,_with_no_background_or_free_carriers,_as_a_point_charge_in_the_film's_calculated_static_permittivity_eV": 0.2, "mean_seconds_for_one_hole_on_16_vCPUs,_with_the_last_two_starting_from_r²SCAN's_orbitals": {"the start in PBEsol": 200, "r²SCAN": 338, "LAK": 465, "HSE06": 2192}, "run_times": ["r²SCAN ground state, with core levels and field gradients, in VASP, 2 runs (161 atoms): 785 to 863 s each on 16 vCPUs (AMD EPYC, Intel Xeon).", "single points with a core hole in r²SCAN, then LAK, then HSE06, in VASP, 2 runs (161 atoms): 2,906 to 3,487 s each on 16 vCPUs (AMD EPYC).", "LAK ground state, with core levels and field gradients, in VASP (161 atoms): 579 s on 16 vCPUs (Intel Xeon).", "HSE06 ground state, with core levels and field gradients, in VASP (161 atoms): 4,041 s on 16 vCPUs (AMD EPYC)."]}